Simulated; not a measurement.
{"formula": "Cs2Cd2O3", "space_group": "P2_1/c", "property": "orbital make-up of the electronic states", "method": {"name": "r²SCAN, with Löwdin's projections of the states", "program": "our DFT code", "known_error": "In our tests on 61 crystals, our DFT code and VASP agreed within 0.05 eV on a centre and 1 point on a share nine times in ten, but another choice of orbitals often changes a share by 10 to 60% of itself, and typically moves a centre by 0.1 eV, or by 0.3 for an early metal's d and 0.7 for a metal's p."}, "notes": ["Our DFT code projects the states on free atoms' orbitals, made orthogonal by Löwdin's method, and our own script averages over energy, so counts and shares are approximate.", "A shell's centre is the mean energy of the middle 80% of its filled states, over all its element's atoms, and its marks are the means around their 10% and 90% points. Its count includes its share of the bonds, so a formally empty shell has one too.", "What a shell has below the lowest energy that is counted, as in the 2s bands of N, O and F, is left out, so its count can be short.", "In our tests against measurement (in arXiv:1505.05245 and arXiv:2007.11150), r²SCAN put the d states of Zn and Cd 1.6 to 3.2 eV too high.", "Energies are from the valence-band top, and states are counted down to −12 eV, or −17 for Cs 5p and Cd 4d. A shell may have gaps between its marks, so its centre is a mean and needn't be a level. Weight in a distant band can pull a mark far out, and the centre too.", "The shares of the highest filled and the lowest empty state are means over any states that are degenerate with them. Those within 0.3 eV can differ, since a flatter band nearby can outweigh that state.", "The empty d shell of Cs isn't projected on, so the other atoms' shares take in part of that weight.", "These states are calculated without spin–orbit coupling, which would split Cs 5p.", "The remaining notes are on the crystal's structure and ground state.", "The gap of an oxide of Zn, Cd, In or tetravalent Sn in r²SCAN is often half the real one."], "caution": "Some of these results are doubtful; see the notes after them.", "values": {"filled_shells": {"Cs 5p": {"electrons_per_atom": 5.9, "centre_eV": -7.73, "lower_mark_eV": -8.6, "upper_mark_eV": -6.7}, "Cd 4d": {"electrons_per_atom": 9.9, "centre_eV": -6.96, "lower_mark_eV": -7.6, "upper_mark_eV": -6.1}, "O 2p": {"electrons_per_atom": 5.3, "centre_eV": -1.31, "lower_mark_eV": -4.4, "upper_mark_eV": -0.3}}, "shares_within_0.3_eV_of_the_valence_band_top_percent": {"O 2p": 90, "Cd 4d": 3, "the rest": 7}, "shares_within_0.3_eV_of_the_conduction_band_bottom_percent": {"O 2p": 9, "the rest": 90}, "shares_of_the_highest_filled_state_percent": {"O 2p": 90, "Cd 4d": 2, "the rest": 7}, "shares_of_the_lowest_empty_state_percent": {"O 2p": 3, "the rest": 97}}, "structure": {"cell": {"a": 6.545, "b": 6.802, "c": 7.206, "beta": 115.4}, "sites": [["Cs", "4e", 0.1827, 0.1331, 0.419], ["Cd", "4e", 0.3366, 0.6166, 0.5779], ["O", "2a", 0, 0, 0], ["O", "4e", 0.4064, 0.6357, 0.2991]], "relaxed_in": "r²SCAN", "starting_structure": "a calculated one, made by putting other elements into a structure from the Materials Project or the Crystallography Open Database and relaxing it with the learned potential PET-OMat"}, "ground_state": {"method": "r²SCAN", "program": "our DFT code", "energy_above_hull_meV_per_atom": 16, "magnetic_order": "none"}, "notes_on_the_results": {"notes": ["The highest energy at which Cs 5p holds most of the states is −7.52 eV, with no empty range between that and the next filled states.", "The rest of the states lies in shells that aren't named, such as most elements' outer s, or in no orbital, as between the atoms. At the conduction-band bottom it is so large that the named shells are a poor description. Most metals' empty p shells aren't projected on, so their neighbours' counts and shares take in part of that weight."]}, "run_times": {"this_property": ["Our DFT code, r²SCAN single point with density of states (14 atoms, 80 k-points, 720-point k-mesh for the density of states): 46 s on 16 vCPUs (Intel Xeon)."]}}